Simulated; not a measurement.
{"formula": "Fe3Al2Si4", "space_group": "Cmcm", "property": "relaxed structure and ground state", "method": {"name": "vdW-DF2", "program": "VASP 6.6.1", "in_general": "The crystal is relaxed with density functional theory in VASP, a plane-wave PAW code, using vdW-DF2, a nonlocal van der Waals functional, with spin. DFT starts from a learned potential's guess (PET-MAD or PET-OMat) where that lies near the starting structure, and from the starting structure too where the guess goes far. A few collinear magnetic orders are tried wherever a moment survives, and the relaxation keeps the starting symmetry unless such an order lowers it. All this is at 0 K, for perfectly ordered crystals, without zero-point energy, spin–orbit coupling or a Hubbard U. VASP gives the energies, forces and stresses, and our own optimiser moves the atoms and the cell, with the stress corrected for the finite cutoff."}, "structure": {"cell": {"a": 3.689, "b": 12.475, "c": 10.312}, "sites": [["Fe", "4c", 0, 0.1475, 0.25], ["Fe", "8f", 0, 0.3515, 0.1242], ["Al", "8f", 0, 0.4432, 0.6085], ["Si", "4c", 0, 0.762, 0.25], ["Si", "4c", 0, 0.9559, 0.25], ["Si", "8f", 0, 0.1808, 0.016]], "relaxed_in": "vdW-DF2", "starting_structure": "a measured one from the Crystallography Open Database", "before_relaxation": {"space_group": "Cmcm", "cell": {"a": 3.669, "b": 12.385, "c": 10.147}, "sites": [["Fe", "4c", 0, 0.1472, 0.25], ["Fe", "8f", 0, 0.351, 0.1254], ["Al", "8f", 0, 0.4425, 0.6086], ["Si", "4c", 0, 0.7604, 0.25], ["Si", "4c", 0, 0.9552, 0.25], ["Si", "8f", 0, 0.1809, 0.015]]}}, "values": {"volume_Å3_per_atom": 13.18, "density_g_per_cm3": 4.67, "formation_energy_eV_per_atom": -0.152, "band_gap_eV": 0.0, "magnetic_order": "none"}, "measured": ["Measured at 293 K: a = 3.669 Å, b = 12.385 Å and c = 10.147 Å (Yanson et al., Acta Crystallographica C, 1996; COD 2005762). The relaxed volume is 2.9% larger. In the measured cell, the relaxed fractional coordinates put every atom within 0.02 Å of its measured place."], "notes_on_the_results": {"notes": ["Relaxed Fe₃Al₂Si₄: space group Cmcm, 18 atoms in the primitive cell, 13.18 Å³ per atom, 4.67 g/cm³", "Neighbours: Fe1 has 5 Si (2 at 2.33, 1 at 2.39 and 2 at 2.45 Å), 4 Al at 2.61 Å and 2 Fe at 2.86 Å. Fe2 has 7 Si at 2.38 to 2.60 Å, 2 Al at 2.57 and 2.66 Å and 2 Fe at 2.60 and 2.86 Å. Al has 4 Fe (1 at 2.57, 2 at 2.61 and 1 at 2.66 Å), 5 Si (2 at 2.59, 2 at 2.67 and 1 at 2.95 Å) and 2 Al at 2.65 and 2.92 Å. Si1 has 6 Fe (2 at 2.33 and 4 at 2.52 Å), 3 Si (1 at 2.42 and 2 at 2.83 Å) and 2 Al at 2.95 Å. Si2 has 5 Fe (1 at 2.39 and 4 at 2.60 Å), 1 Si at 2.42 Å and 4 Al at 2.67 Å. Si3 has 4 Fe (2 at 2.38, 1 at 2.40 and 1 at 2.45 Å), 3 Si (2 at 2.55 and 1 at 2.83 Å) and 2 Al at 2.59 Å.", "Formation energy: −0.152 eV per atom, from ferromagnetic bcc Fe (space group Im-3m), fcc Al (space group Fm-3m) and Si (space group Fd-3m).", "Magnetism: no moments. No lower state came from starting with parallel or opposed spins.", "Band gap (vdW-DF2): none, so it is a metal. The density of states at the Fermi level, averaged over about 0.1 eV, is 0.36 per eV per atom."]}, "run_times": {"this_calculation": ["VASP, vdW-DF2 single point, 21 runs: from 79 s (18 atoms, 24 k-points, spin-polarised, light settings) to 11 min (36 atoms, 72 k-points, spin-polarised, light settings) on 32 vCPUs, summing to 78 min.", "The learned potential PET-OMat, finite-difference Hessian to precondition DFT's relaxation (18 atoms): 10 s on 4 vCPUs (AMD EPYC).", "VASP, vdW-DF2 relaxation (18 atoms, 96 k-points, 4 steps): 4.7 min on 32 vCPUs (Intel Xeon).", "VASP, vdW-DF2 single point with band energies (18 atoms, 192 k-points, bands at 118 k-points): 5.4 min on 32 vCPUs (AMD EPYC).", "Together these used 47 vCPU-hours."]}}